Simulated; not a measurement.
{"formula": "C12H14AgF6N6P", "space_group": "C2/c", "property": "orbital make-up of the electronic states", "method": {"name": "r²SCAN+rVV10, with Löwdin's projections of the states", "program": "our DFT code", "known_error": "In our tests on 61 crystals, our DFT code and VASP agreed within 0.05 eV on a centre and 1 point on a share nine times in ten, but another choice of orbitals often changes a share by 10 to 60% of itself, and typically moves a centre by 0.1 eV, or by 0.3 for an early metal's d and 0.7 for a metal's p."}, "notes": ["Our DFT code projects the states on free atoms' orbitals, made orthogonal by Löwdin's method, and our own script averages over energy, so counts and shares are approximate.", "A shell's centre is the mean energy of the middle 80% of its filled states, over all its element's atoms, and its marks are the means around their 10% and 90% points. Its count includes its share of the bonds, so a formally empty shell has one too.", "What a shell has below the lowest energy that is counted, as in the 2s bands of N, O and F, is left out, so its count can be short.", "Energies are from the valence-band top, and states are counted down to −12 eV. A shell may have gaps between its marks, so its centre is a mean and needn't be a level. Weight in a distant band can pull a mark far out, and the centre too.", "The shares of the highest filled and the lowest empty state are means over any states that are degenerate with them. Those within 0.3 eV can differ, since a flatter band nearby can outweigh that state.", "The rest of the states lies in shells that aren't named, such as most elements' outer s, or in no orbital, as between the atoms. Most metals' empty p shells aren't projected on, so their neighbours' counts and shares take in part of that weight.", "The remaining notes are on the crystal's structure and ground state.", "r²SCAN+rVV10 puts Cu's and Ag's filled d levels too high, so such a compound's gap is typically 0.6 to 1.1 eV too narrow, and can close."], "values": {"filled_shells": {"Ag 4d": {"electrons_per_atom": 9.8, "centre_eV": -2.76, "lower_mark_eV": -4.4, "upper_mark_eV": -1.7}, "C 2p": {"electrons_per_atom": 2.6, "centre_eV": -5.98, "lower_mark_eV": -9.6, "upper_mark_eV": -2.1}, "P 3p": {"electrons_per_atom": 0.8, "centre_eV": -8.75, "lower_mark_eV": -8.9, "upper_mark_eV": -8.4}, "N 2p": {"electrons_per_atom": 3.3, "centre_eV": -4.97, "lower_mark_eV": -9.4, "upper_mark_eV": -1.1}, "H 1s": {"electrons_per_atom": 0.7, "centre_eV": -6.24, "lower_mark_eV": -9.9, "upper_mark_eV": -3.7}, "F 2p": {"electrons_per_atom": 5.6, "centre_eV": -5.63, "lower_mark_eV": -8.9, "upper_mark_eV": -3.7}}, "shares_within_0.3_eV_of_the_valence_band_top_percent": {"N 2p": 49, "C 2p": 36, "Ag 4d": 5, "H 1s": 4, "the rest": 5}, "shares_within_0.3_eV_of_the_conduction_band_bottom_percent": {"N 2p": 51, "C 2p": 42, "Ag 4d": 1, "the rest": 6}, "shares_of_the_highest_filled_state_percent": {"N 2p": 49, "C 2p": 37, "Ag 4d": 6, "H 1s": 4, "the rest": 4}, "shares_of_the_lowest_empty_state_percent": {"N 2p": 52, "C 2p": 41, "the rest": 6}}, "structure": {"cell": {"a": 15.405, "b": 6.418, "c": 15.743, "beta": 106.89}, "sites": [["Ag", "4c", 0.25, 0.25, 0], ["C", "8f", 0.0322, 0.0575, 0.4277], ["C", "8f", 0.0562, 0.1459, 0.0621], ["C", "8f", 0.1524, 0.1563, 0.5619], ["C", "8f", 0.1632, 0.3513, 0.5248], ["C", "8f", 0.2227, 0.0644, 0.3485], ["C", "8f", 0.2363, 0.2546, 0.3125], ["P", "4e", 0, 0.5687, 0.25], ["N", "8f", 0.0949, 0.0073, 0.5143], ["N", "8f", 0.2028, 0.1074, 0.6444], ["N", "8f", 0.2256, 0.4856, 0.5696], ["H", "8f", 0.0174, 0.0873, 0.8901], ["H", "8f", 0.0438, 0.2899, 0.0232], ["H", "8f", 0.063, 0.1622, 0.3906], ["H", "8f", 0.1041, 0.1779, 0.1264], ["H", "8f", 0.1227, 0.3998, 0.4596], ["H", "8f", 0.1722, 0.0467, 0.8131], ["H", "8f", 0.1955, 0.2975, 0.2463], ["F", "4e", 0, 0.317, 0.25], ["F", "4e", 0, 0.8202, 0.25], ["F", "8f", 0.0559, 0.4323, 0.6774], ["F", "8f", 0.0947, 0.4298, 0.8298]], "relaxed_in": "r²SCAN+rVV10", "starting_structure": "a measured one from the Crystallography Open Database"}, "ground_state": {"method": "r²SCAN+rVV10", "program": "our DFT code", "energy_above_hull_meV_per_atom": 222, "magnetic_order": "none"}, "notes_on_the_results": {"notes": ["The remaining notes are on the crystal's structure and ground state.", "Its volume ends 5% smaller than in the measured structure from which it began. The calculation leaves out thermal and zero-point expansion."]}, "run_times": {"this_property": ["Our DFT code, r²SCAN+rVV10 single point with density of states (80 atoms, 5×5×5 k-mesh, 10×10×10 k-mesh for the density of states): 8.1 min on 16 vCPUs (AMD EPYC)."]}}